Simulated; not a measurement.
{"material": "amorphous Hf₅₀Ti₂₆Si₂₄ oxide", "family": "amorphous high-κ oxides", "design": {"base": "Hf", "second": "Si", "second_percent": 24, "third": "Ti", "third_percent": 26, "fourth": null, "fourth_percent": 0, "nitrogen": 0}, "nominal_atomic_percent": {"Hf": 16.67, "O": 66.67, "Si": 8.0, "Ti": 8.67}, "method": "One cell of this glass, which learned potentials quenched from the melt and DFT then relaxed. One cell's values scatter about the glass's. Springs kept the hot anions from pairing. So fast a quench leaves more disorder than a real glass has, and the composition may really crystallise or unmix. VASP then calculated the cells in r²SCAN+rVV10 at one k-point, without spin. A cell counts as relaxed if no force is over 0.15 eV/Å. A learned potential proposes how the ions follow a strain or a field, and directions in which it slides are pinned. That can leave one cell's modulus a fifth too high. The moduli are Voigt's averages, an upper bound. Neighbours are counted within 1.32 times the cation's usual distance to its three nearest anions, and their means are over the cations. The mean bond length averages each kind of bond's median. The formation energy is from the elements' crystals and molecules, whose runs had their own cutoff and k-meshes, with no correction. The electrons' responses are plain r²SCAN's. The spectrum is of independent electrons on a finer mesh, with the empty bands raised by HSE06's shift. Tauc's line is fitted where α is 30,000 to 200,000 per cm, and no gap is given where it ends well below the cells' lowest transitions. The index is at 633 nm, from ε∞ in a finite field, with that spectrum's dispersion.", "check_against_measurements": {"summary": "Against measurements on dense films and bulk glasses of oxides and oxynitrides, this method's mean error, and its root-mean-square error in a change, were: density 1% low and 5% (45 cases); Young's modulus 18% low and 21% (29 cases); index 1% high and 3% (34 cases); dielectric constant κ 3% low and 37% (76 cases); Tauc gap 13% low and 23% (31 cases, and 1 with no value). Over amorphous materials of all sorts, they were 1% high and 2% for 50 bond lengths, and 1% high and 13% for 53 coordination numbers. No formation energy or thermal conductivity was compared.", "properties": {"density": {"bar": "met", "least_change_taken_as_resolved": "12%"}, "Young's modulus": {"bar": "missed, with an error in a change of 21% (23% among films), against a bar of 11% and 64% for predicting no change", "least_change_taken_as_resolved": "26%"}, "refractive index": {"bar": "missed, with an error in a change of 4.1% among films, against a bar of 3.5% and 19% for predicting no change", "least_change_taken_as_resolved": "7%"}, "dielectric constant κ": {"bar": "missed, with an error in a change of 37% (45% among films), against a bar of 15% and 90% for predicting no change", "least_change_taken_as_resolved": "57%"}, "Tauc gap": {"bar": "missed, with an error in a change of 23%, against a bar of 9% and 39% for predicting no change", "least_change_taken_as_resolved": "26%"}, "mean bond length": {"bar": "missed, with an error in a change of 2.7% among films, against a bar of 2% and 22% for predicting no change", "least_change_taken_as_resolved": "4%"}, "mean coordination number": {"bar": "missed, with an error in a change of 13% (15% among films), against a bar of 10% and 69% for predicting no change", "least_change_taken_as_resolved": "17%"}}}, "atoms_in_the_cell": {"Hf": 17, "O": 68, "Si": 8, "Ti": 9}, "density_g_per_cm3": 6.357, "youngs_modulus_gpa": 103.728, "mean_coordination": 5.588, "mean_bond_length_angstrom": 1.988, "formation_energy_ev_per_atom": -3.399, "static_dielectric_constant": 18.26, "refractive_index": 2.022, "tauc_gap_ev": 4.189, "bulk_modulus_gpa": 97.565, "shear_modulus_gpa": 39.207, "electronic_dielectric_constant": 3.95, "hse06_gap_between_levels_at_gamma_ev": 4.547, "failures": [], "structure_from_the_learned_potential": {"cubic_cell_side_angstrom": 10.812, "positions_angstrom": {"Hf": [[8.93, 8.946, 10.261], [7.79, 2.933, 7.216], [3.707, 9.976, 8.587], [10.618, 4.33, 6.336], [4.763, 4.721, 7.298], [4.789, 7.832, 5.989], [10.433, 0.954, 5.014], [6.26, 8.916, 1.857], [6.746, 3.89, 10.471], [9.913, 4.808, 1.81], [2.484, 6.038, 4.532], [7.607, 6.273, 7.543], [8.207, 8.668, 5.204], [4.904, 0.949, 1.096], [1.932, 1.05, 10.382], [6.801, 10.339, 7.618], [6.448, 0.248, 4.307]], "O": [[8.299, 5.204, 3.525], [9.194, 10.663, 0.615], [6.607, 4.38, 6.559], [2.729, 10.148, 2.626], [4.823, 0.563, 7.596], [2.833, 3.982, 4.068], [7.655, 4.468, 8.771], [8.211, 7.033, 9.446], [2.937, 4.89, 8.293], [3.823, 10.784, 10.59], [1.013, 4.064, 1.985], [6.029, 9.497, 5.789], [0.332, 4.863, 8.282], [10.645, 8.204, 10.169], [3.471, 8.672, 7.11], [8.326, 10.693, 5.438], [6.022, 4.444, 3.936], [5.263, 10.493, 2.713], [8.662, 2.62, 10.449], [1.987, 7.885, 0.863], [5.642, 9.344, 8.762], [10.34, 4.673, 10.711], [3.725, 5.706, 2.747], [7.814, 7.945, 0.843], [0.489, 4.63, 4.386], [10.085, 6.723, 2.11], [0.717, 2.406, 6.192], [8.319, 10.309, 9.026], [6.877, 1.896, 3.312], [1.396, 7.453, 3.433], [4.45, 8.057, 1.415], [4.051, 2.098, 2.717], [5.616, 6.636, 7.534], [3.27, 5.458, 0.13], [6.416, 1.587, 6.042], [4.0, 5.868, 5.783], [3.473, 2.351, 0.23], [9.891, 8.074, 4.43], [8.022, 5.184, 0.739], [7.364, 9.337, 3.449], [6.267, 6.744, 2.501], [1.925, 9.588, 9.64], [1.397, 5.963, 6.406], [8.959, 2.781, 5.344], [9.795, 0.492, 3.192], [9.183, 3.064, 2.548], [4.126, 2.984, 6.511], [4.25, 0.752, 5.008], [7.978, 8.309, 7.156], [1.793, 7.075, 9.007], [5.307, 4.238, 1.336], [7.192, 1.506, 8.517], [9.049, 5.463, 6.452], [5.986, 6.167, 10.564], [6.591, 10.402, 0.509], [10.502, 0.084, 6.854], [2.319, 0.814, 8.278], [6.337, 2.005, 0.194], [0.835, 0.663, 1.173], [10.711, 9.196, 2.118], [9.737, 2.941, 7.818], [6.851, 6.923, 5.051], [1.565, 3.101, 9.762], [5.026, 3.871, 9.246], [10.81, 1.316, 9.486], [3.685, 7.86, 4.222], [1.438, 10.71, 4.901], [1.214, 1.983, 3.677]], "Si": [[4.77, 1.562, 6.335], [1.432, 8.157, 10.18], [1.357, 3.569, 3.454], [10.662, 7.873, 3.031], [10.354, 10.751, 1.803], [6.847, 5.906, 3.754], [1.632, 5.815, 8.043], [7.526, 6.549, 0.037]], "Ti": [[7.98, 3.278, 3.78], [2.861, 8.387, 2.441], [10.484, 3.358, 9.581], [3.28, 3.911, 10.048], [0.603, 1.28, 7.72], [2.634, 0.657, 3.916], [4.507, 3.853, 2.972], [7.855, 1.003, 10.311], [4.611, 6.104, 1.167]]}}, "structure_relaxed_by_dft": {"cubic_cell_side_angstrom": 10.766, "positions_angstrom": {"Hf": [[8.755, 8.748, 9.667], [7.747, 2.915, 7.182], [3.669, 9.94, 8.601], [10.593, 4.227, 6.257], [4.706, 4.73, 7.295], [4.77, 7.821, 6.004], [10.326, 0.89, 4.97], [6.339, 8.866, 1.879], [6.727, 3.832, 10.408], [9.913, 4.799, 1.811], [2.494, 6.046, 4.499], [7.587, 6.139, 7.477], [8.231, 8.667, 5.341], [4.876, 0.928, 1.134], [1.888, 1.044, 10.36], [6.685, 10.52, 7.613], [6.426, 0.22, 4.302]], "O": [[8.359, 5.173, 3.542], [9.108, 10.542, 0.538], [6.544, 4.367, 6.539], [2.78, 10.159, 2.495], [4.709, 0.6, 7.578], [2.818, 3.992, 4.047], [7.656, 4.4, 8.697], [8.231, 6.759, 9.375], [2.895, 4.912, 8.275], [3.798, 10.758, 10.534], [1.071, 4.053, 1.915], [6.098, 9.439, 5.853], [0.292, 4.791, 8.213], [10.5, 8.254, 10.144], [3.439, 8.619, 7.123], [8.31, 10.696, 5.493], [6.059, 4.472, 3.929], [5.282, 10.408, 2.733], [8.624, 2.613, 10.427], [1.976, 7.832, 0.84], [5.648, 9.372, 8.755], [10.304, 4.684, 10.647], [3.756, 5.721, 2.754], [7.777, 8.009, 0.604], [0.431, 4.571, 4.292], [10.008, 6.724, 2.12], [0.72, 2.319, 6.125], [8.273, 10.494, 8.912], [6.862, 1.879, 3.345], [1.404, 7.435, 3.418], [4.49, 8.034, 1.431], [4.095, 2.122, 2.745], [5.616, 6.626, 7.531], [3.238, 5.464, 0.122], [6.342, 1.55, 6.05], [3.995, 5.876, 5.764], [3.438, 2.347, 0.283], [9.861, 8.108, 4.442], [7.99, 5.125, 0.789], [7.385, 9.271, 3.521], [6.386, 6.774, 2.52], [1.875, 9.562, 9.624], [1.371, 5.899, 6.343], [8.954, 2.718, 5.292], [9.661, 0.468, 3.142], [9.177, 3.029, 2.482], [4.066, 3.012, 6.445], [4.193, 0.704, 4.99], [8.2, 8.261, 7.365], [1.639, 7.053, 8.959], [5.295, 4.257, 1.343], [7.002, 1.664, 8.552], [9.006, 5.327, 6.381], [5.979, 6.125, 10.517], [6.523, 10.406, 0.522], [10.495, 10.754, 6.809], [2.288, 0.802, 8.256], [6.334, 2.029, 0.346], [0.762, 0.7, 1.17], [10.741, 9.186, 2.129], [9.694, 2.842, 7.756], [6.939, 6.897, 5.123], [1.543, 3.083, 9.712], [4.978, 3.853, 9.217], [10.751, 1.299, 9.452], [3.687, 7.877, 4.216], [1.365, 10.567, 4.756], [1.209, 1.962, 3.63]], "Si": [[4.676, 1.572, 6.289], [1.337, 8.139, 10.148], [1.37, 3.548, 3.395], [10.622, 7.87, 3.031], [10.236, 10.677, 1.742], [6.924, 5.909, 3.778], [1.56, 5.786, 7.993], [7.525, 6.488, 0.064]], "Ti": [[7.998, 3.25, 3.735], [2.871, 8.378, 2.396], [10.383, 3.333, 9.542], [3.234, 3.877, 10.033], [0.575, 1.238, 7.686], [2.582, 0.623, 3.863], [4.528, 3.871, 2.989], [7.839, 0.94, 10.391], [4.585, 6.085, 1.125]]}}, "run_times": ["melt and quench on the learned potential PET-MAD-S 1.6 (with VASP's single points, to correct its pressure), 6 runs (99 to 102 atoms): 3,668 to 4,319 s each on 4 vCPUs (Intel Xeon).", "r²SCAN+rVV10 relaxation in VASP, 6 runs (99 to 102 atoms): 437 to 1,146 s each on 16 vCPUs (AMD EPYC, Intel Xeon).", "r²SCAN response to a field in VASP, 4 runs (99 to 102 atoms): 1,560 to 2,310 s each on 16 vCPUs (AMD EPYC).", "r²SCAN+rVV10 force constants in VASP, 4 runs (99 to 102 atoms): 487 to 1,506 s each on 16 vCPUs (AMD EPYC, Intel Xeon).", "r²SCAN+rVV10 elastic constants in VASP, 5 runs (99 to 102 atoms): 1,072 to 4,589 s each on 16 vCPUs (AMD EPYC, Intel Xeon).", "HSE06 levels in VASP, 4 runs (99 to 102 atoms): 273 to 326 s each on 16 vCPUs (AMD EPYC, Intel Xeon).", "r²SCAN optical spectrum in VASP, 4 runs (99 to 102 atoms): 690 to 848 s each on 16 vCPUs (AMD EPYC, Intel Xeon).", "r²SCAN+rVV10 elastic constants in VASP, with no result: 812 s on 16 vCPUs (AMD EPYC)."]}